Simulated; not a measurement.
{"formula": "KPbBiCl6", "space_group": "P-31c", "property": "orbital make-up of the electronic states", "method": {"name": "r²SCAN+rVV10, with Löwdin's projections of the states", "program": "our DFT code", "known_error": "In our tests on 61 crystals, our DFT code and VASP agreed within 0.05 eV on a centre and 1 point on a share nine times in ten, but another choice of orbitals often changes a share by 10 to 60% of itself, and typically moves a centre by 0.1 eV, or by 0.3 for an early metal's d and 0.7 for a metal's p."}, "notes": ["Our DFT code projects the states on free atoms' orbitals, made orthogonal by Löwdin's method, and our own script averages over energy, so counts and shares are approximate.", "A shell's centre is the mean energy of the middle 80% of its filled states, over all its element's atoms, and its marks are the means around their 10% and 90% points. Its count includes its share of the bonds, so a formally empty shell has one too.", "Energies are from the valence-band top, and states are counted down to −17 eV. A shell may have gaps between its marks, so its centre is a mean and needn't be a level. Weight in a distant band can pull a mark far out, and the centre too.", "The shares of the highest filled and the lowest empty state are means over any states that are degenerate with them. Those within 0.3 eV can differ, since a flatter band nearby can outweigh that state.", "The rest of the states lies in shells that aren't named, such as most elements' outer s, or in no orbital, as between the atoms. Most metals' empty p shells aren't projected on, so their neighbours' counts and shares take in part of that weight.", "These states are calculated without spin–orbit coupling, which would split Bi 6p and Pb 6p.", "The remaining notes are on the crystal's structure and ground state.", "Without spin–orbit coupling, the gap in r²SCAN+rVV10 of a compound of Pb, Bi or Po can be far wider than the real one, as it is in PbTe and Bi₂Te₃.", "With spin–orbit coupling a gap in r²SCAN+rVV10 is usually too narrow, so it needn't be nearer the real one than the gap without."], "values": {"filled_shells": {"K 3p": {"electrons_per_atom": 6.0, "centre_eV": -11.64, "lower_mark_eV": -11.7, "upper_mark_eV": -11.6}, "Pb 6s": {"electrons_per_atom": 2.0, "centre_eV": -5.71, "lower_mark_eV": -7.3, "upper_mark_eV": -0.2}, "Pb 6p": {"electrons_per_atom": 1.2, "centre_eV": null, "lower_mark_eV": null, "upper_mark_eV": -1.9}, "Bi 6s": {"electrons_per_atom": 2.0, "centre_eV": -8.82, "lower_mark_eV": -12.8, "upper_mark_eV": -1.3}, "Bi 6p": {"electrons_per_atom": 1.8, "centre_eV": null, "lower_mark_eV": null, "upper_mark_eV": -3.0}, "Cl 3p": {"electrons_per_atom": 5.5, "centre_eV": -1.71, "lower_mark_eV": -3.2, "upper_mark_eV": -0.6}}, "shares_within_0.3_eV_of_the_valence_band_top_percent": {"Cl 3p": 79, "Pb 6s": 16, "Bi 6s": 3, "the rest": 1}, "shares_within_0.3_eV_of_the_conduction_band_bottom_percent": {"Bi 6p": 41, "Pb 6p": 32, "Cl 3p": 13, "the rest": 15}, "shares_of_the_highest_filled_state_percent": {"Cl 3p": 80, "Pb 6s": 12, "Bi 6s": 7}, "shares_of_the_lowest_empty_state_percent": {"Bi 6p": 37, "Pb 6p": 32, "Cl 3p": 10, "the rest": 20}}, "structure": {"cell": {"a": 7.292, "c": 12.729}, "sites": [["K", "2b", 0, 0, 0], ["Pb", "2c", "1/3", "2/3", 0.25], ["Bi", "2d", "2/3", "1/3", 0.25], ["Cl", "12i", 0.0181, 0.3712, 0.6273]], "relaxed_in": "r²SCAN+rVV10", "starting_structure": "a calculated one from the Alexandria database"}, "ground_state": {"method": "r²SCAN+rVV10", "program": "our DFT code", "energy_above_hull_meV_per_atom": 50, "magnetic_order": "none"}, "notes_on_the_results": {"notes": ["Part of Pb 6p lies far down, among the s bands, which pull its lower mark down to −14.2 eV, and can pull its centre too, which comes out at −4.27 eV, so neither is given as a value.", "Part of Bi 6p lies far down, among the s bands, which pull its lower mark down to −14.1 eV, and can pull its centre too, which comes out at −4.60 eV, so neither is given as a value.", "The highest energy at which K 3p holds most of the states is −11.62 eV, and the next band begins 2.20 eV above that."]}, "run_times": {"this_property": ["Our DFT code, r²SCAN+rVV10 single point with density of states (18 atoms, 48 k-points, 405-point k-mesh for the density of states): 33 s on 16 vCPUs (Intel Xeon)."]}}